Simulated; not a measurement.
{"material": "amorphous SiO₂/largely crystalline HfO₂ with an oxide layer of 75% Ta and 25% Al", "family": "dipole layers between amorphous silica and largely crystalline hafnia", "design": {"dopant": "Al", "codopant": "Ta", "share": 75}, "added_cations_1e14_per_cm2": {"Al": 1.81, "Ta": 5.44}, "method": "Learned potentials made this structure. NEP89 quenched the two films, and PET-MAD relaxed them, and then, with every mass set to 25 u, melted the middle of the stack at 5000 K, held it at 3200 K for 4.5 ps, cooled it to 1400 K in 9 ps and then to 100 K, and relaxed it. r²SCAN at 500 eV (PAW, Γ point, dipole correction) then relaxed it for up to 12 steps, towards 0.12 eV/Å. Atoms tagged 0 stayed where the potentials put them, and those tagged 2 moved as one body. The undoped stacks' and crystalline oxides' values were calculated beforehand in the DFT code, with the same PAW files. A threshold shift is the vacuum step of a blank, which is the same stack with a layer of HfO₂, less this stack's.", "check_against_measurements": "This method missed its check: for six elements, differences between mean shifts were 0.32 V off, where 0.25 was allowed and predicting no change gives 0.44. That supports a large change's direction, and not its size. The other quantities are unchecked. Measured with Al alone, in other stacks: +40 mV for each 10¹⁴/cm² (Suarez-Segovia et al., IEEE Electron Device Letters), and +0.12 V for 0.56 nm of its oxide (Zheng et al., IEEE Transactions on Electron Devices, 2022).", "limits": "There is no silicon channel, gate metal or fixed charge, and the layer was put at the interface by hand. The potentials have no explicit long-range electrostatics. PET-MAD's energies favour large dipoles more than r²SCAN's do, so it probably exaggerates differences between layers. The slab's free faces can set its gap. The melt's height is fixed by an assumed volume for each oxide, which the added thickness mostly repeats.", "note": "This is one small glass. Its step scatters from glass to glass by 0.6 to 1.2 V, depending on the layer, so only the mean of many is a prediction. A state's shares are as the DFT code divides it among the atoms, and another division would give other shares.", "zero_of_the_shifts": "The blank only adds HfO₂ to HfO₂, which should shift nothing, yet its vacuum step lies 0.26 ± 0.05 V from that of the stack with no layer, for an unknown cause. So the zero of these shifts is unsure by about that much, and those from the blank were mostly more negative than the measured ones.", "threshold_shift_of_all_cells_V": {"mean": 0.017, "standard_error": 0.079, "cells": 126, "mean_from_the_stack_with_no_layer": 0.278}, "r2SCAN": {"vacuum_step_hafnia_less_silica_eV": -1.034, "slab_gap_eV": 3.76, "highest_filled_state_shares": {"O": 0.95, "Si": 0.0, "Hf": 0.05, "Ta": 0.0, "Al": 0.0}, "lowest_empty_state_shares": {"O": 0.35, "Si": 0.01, "Hf": 0.1, "Ta": 0.54, "Al": 0.0}, "threshold_shift_V": -0.335, "largest_force_left_eV_per_angstrom": 1.996, "dopants": {"Al": {"effective_coordination_number": 3.9, "oxygen_bond_angstrom": 1.774, "share_of_its_oxygens_on_Si": 0.38, "share_of_its_oxygens_on_Hf": 0.38}, "Ta": {"effective_coordination_number": 4.54, "oxygen_bond_angstrom": 1.913, "share_of_its_oxygens_on_Si": 0.22, "share_of_its_oxygens_on_Hf": 0.7}}, "Si_O_Si_bridges": 44, "oxygens_on_one_Si": 8, "O_O_bonds": 0}, "structure_from_the_learned_potentials": {"cell_angstrom": [10.5, 10.5, 29.0], "elements": "O O Si O O O O Si Si O O Si O O O Si O O Si Si Si O O Si O O O Si O O Si Si O O O O O Si Si O O O Si Si O O Si O O Si O O O O O O O O O Si O Si Si O O O O Si Si O O Si Hf O O O Hf Hf O O O Hf O Hf O Hf Hf O O Hf Hf O O O O Hf O O O O Hf Hf O Hf Hf O O O O O O O O O Hf Hf Hf Hf O O O O O Hf O O Hf O O O O Hf O O O Hf Hf O O O Hf O O O Ta O O O O O O Al O O Ta O Ta Al Ta O O Ta O Ta O O O O O O", "tags": "10001011101011000110110111110011001110110101000100010101111001010000100011221212111121222222212221121212211211221112122212211111111212221122122111111111111111111111111111", "positions_angstrom": [[9.925, 2.073, 10.951], [0.514, 7.755, 7.808], [7.578, 5.099, 5.846], [5.448, 2.96, 7.2], [10.142, 9.99, 10.761], [6.96, 9.418, 5.629], [0.273, 7.646, 11.631], [9.378, 2.258, 12.503], [2.939, 0.363, 9.282], [1.35, 4.02, 5.262], [1.852, 9.652, 12.35], [0.034, 3.964, 6.246], [1.517, 1.011, 9.818], [4.605, 9.368, 12.442], [3.249, 5.728, 5.492], [6.077, 6.374, 8.1], [7.47, 6.648, 5.272], [10.063, 6.036, 9.74], [10.366, 0.879, 9.917], [3.808, 7.034, 6.256], [5.545, 3.078, 10.756], [10.439, 4.609, 16.172], [5.039, 7.69, 5.427], [8.448, 10.027, 13.64], [2.039, 5.592, 11.622], [9.933, 9.309, 13.388], [6.316, 1.775, 10.133], [5.832, 5.982, 10.954], [6.71, 7.757, 7.533], [0.316, 5.029, 7.438], [5.944, 0.271, 9.543], [3.161, 8.657, 12.213], [4.504, 6.445, 7.63], [2.979, 3.756, 7.333], [8.596, 0.893, 12.836], [4.357, 10.309, 9.934], [8.321, 6.272, 11.759], [4.164, 3.02, 8.157], [9.861, 6.332, 11.317], [0.643, 7.277, 14.532], [4.05, 3.232, 5.009], [2.074, 6.132, 9.048], [5.555, 2.891, 5.594], [0.322, 9.215, 12.004], [9.461, 0.794, 8.44], [3.743, 1.508, 8.566], [9.966, 0.881, 6.911], [6.597, 9.609, 10.528], [0.534, 10.145, 6.598], [2.902, 4.169, 5.742], [2.411, 9.718, 8.337], [6.566, 6.36, 9.597], [6.595, 4.036, 5.082], [4.813, 2.472, 12.068], [0.008, 2.388, 6.634], [6.614, 1.414, 14.535], [5.941, 7.254, 11.938], [4.292, 5.865, 10.551], [2.94, 8.005, 10.734], [0.559, 6.25, 8.449], [9.084, 4.483, 5.68], [6.095, 8.874, 11.919], [1.488, 8.949, 7.252], [4.586, 3.64, 9.572], [8.576, 0.774, 6.1], [6.12, 1.372, 5.419], [6.996, 5.216, 7.382], [7.029, 0.372, 6.355], [2.814, 6.401, 10.451], [2.605, 8.134, 6.366], [6.599, 0.377, 7.979], [6.583, 7.89, 5.909], [3.699, 4.904, 16.147], [0.524, 0.598, 19.131], [6.382, 5.535, 23.983], [1.464, 0.287, 22.177], [5.79, 3.632, 18.432], [2.574, 9.034, 22.458], [7.925, 9.023, 20.302], [9.24, 3.786, 21.978], [5.797, 5.16, 16.832], [2.468, 3.919, 19.317], [4.824, 7.871, 18.17], [9.156, 3.879, 19.711], [3.94, 2.037, 23.947], [1.398, 9.471, 18.494], [10.488, 0.284, 23.564], [3.994, 0.288, 21.983], [9.189, 2.037, 23.938], [2.577, 2.037, 22.467], [7.824, 5.535, 22.455], [9.187, 5.54, 23.934], [6.384, 9.03, 23.983], [3.159, 0.297, 18.332], [1.131, 2.035, 23.991], [5.239, 0.282, 23.568], [3.991, 3.784, 21.983], [8.863, 7.363, 16.281], [5.402, 9.547, 19.947], [6.71, 3.783, 22.176], [3.952, 7.002, 19.862], [5.238, 7.282, 23.561], [0.833, 7.569, 17.15], [5.238, 3.783, 23.568], [7.826, 2.034, 22.46], [4.795, 5.171, 19.372], [8.084, 5.496, 20.435], [1.461, 3.785, 22.177], [2.482, 5.697, 20.331], [7.437, 7.335, 18.37], [9.238, 7.284, 21.972], [6.71, 0.284, 22.173], [7.758, 3.771, 18.298], [3.736, 3.272, 17.669], [3.53, 1.312, 16.608], [10.486, 3.785, 23.566], [4.582, 8.383, 16.234], [2.574, 5.537, 22.461], [1.13, 5.538, 23.985], [9.242, 0.289, 21.976], [5.556, 2.12, 19.71], [3.988, 7.282, 21.977], [6.383, 2.031, 23.987], [4.238, 0.761, 19.965], [8.497, 2.018, 20.315], [0.566, 3.527, 19.227], [9.281, 0.215, 19.849], [5.648, 1.885, 16.942], [2.791, 2.136, 20.363], [3.494, 9.929, 15.899], [10.327, 5.386, 12.683], [10.486, 7.284, 23.558], [2.665, 8.664, 20.007], [1.457, 7.285, 22.166], [3.941, 9.033, 23.933], [7.824, 9.034, 22.453], [7.345, 0.901, 16.394], [2.205, 5.185, 17.62], [6.708, 7.284, 22.166], [1.132, 9.032, 23.983], [8.989, 7.196, 19.784], [9.19, 9.036, 23.928], [3.939, 5.538, 23.938], [3.538, 6.786, 15.89], [1.641, 6.066, 13.449], [4.968, 4.136, 14.624], [7.21, 9.212, 13.036], [7.959, 0.039, 18.269], [7.879, 5.358, 14.661], [8.33, 3.443, 12.618], [6.257, 4.446, 11.342], [0.583, 5.794, 17.393], [8.511, 9.933, 15.258], [1.632, 2.132, 16.318], [5.176, 2.46, 13.926], [6.221, 7.486, 15.345], [0.087, 2.838, 15.619], [8.514, 5.084, 13.064], [7.247, 6.256, 16.145], [9.077, 2.016, 16.275], [0.537, 9.927, 16.591], [6.623, 9.052, 18.65], [9.97, 5.819, 18.747], [10.293, 8.459, 15.753], [10.313, 8.717, 19.499], [10.496, 2.506, 13.717], [6.149, 9.697, 16.887], [3.692, 1.713, 14.604], [2.981, 7.435, 13.269], [2.288, 4.774, 14.563]]}, "structure_after_r2SCAN": {"cell_angstrom": [10.5, 10.5, 29.0], "elements": "O O Si O O O O Si Si O O Si O O O Si O O Si Si Si O O Si O O O Si O O Si Si O O O O O Si Si O O O Si Si O O Si O O Si O O O O O O O O O Si O Si Si O O O O Si Si O O Si Hf O O O Hf Hf O O O Hf O Hf O Hf Hf O O Hf Hf O O O O Hf O O O O Hf Hf O Hf Hf O O O O O O O O O Hf Hf Hf Hf O O O O O Hf O O Hf O O O O Hf O O O Hf Hf O O O Hf O O O Ta O O O O O O Al O O Ta O Ta Al Ta O O Ta O Ta O O O O O O", "tags": "10001011101011000110110111110011001110110101000100010101111001010000100011221212111121222222212221121212211211221112122212211111111212221122122111111111111111111111111111", "positions_angstrom": [[9.855, 2.105, 10.843], [0.514, 7.755, 7.808], [7.578, 5.099, 5.846], [5.448, 2.96, 7.2], [10.067, 10.031, 10.738], [6.96, 9.418, 5.629], [0.105, 7.699, 11.588], [9.184, 2.201, 12.333], [2.917, 0.375, 9.278], [1.35, 4.02, 5.262], [1.711, 9.696, 12.318], [0.034, 3.964, 6.246], [1.496, 1.016, 9.809], [4.516, 9.437, 12.402], [3.249, 5.728, 5.492], [6.077, 6.374, 8.1], [7.47, 6.648, 5.272], [10.05, 6.028, 9.735], [10.345, 0.887, 9.887], [3.808, 7.034, 6.256], [5.475, 3.024, 10.771], [9.89, 4.458, 15.886], [5.039, 7.69, 5.427], [8.176, 10.059, 13.472], [1.993, 5.754, 11.795], [9.734, 9.392, 13.357], [6.286, 1.74, 10.152], [5.711, 5.913, 10.951], [6.71, 7.757, 7.533], [0.316, 5.029, 7.438], [5.908, 0.256, 9.523], [3.047, 8.74, 12.242], [4.504, 6.445, 7.63], [2.979, 3.756, 7.333], [8.322, 0.853, 12.559], [4.319, 10.306, 9.926], [8.213, 6.253, 11.692], [4.164, 3.02, 8.157], [9.78, 6.327, 11.32], [0.292, 7.255, 14.363], [4.05, 3.232, 5.009], [2.038, 6.133, 9.113], [5.555, 2.891, 5.594], [0.183, 9.238, 11.995], [9.461, 0.794, 8.44], [3.743, 1.508, 8.566], [9.966, 0.881, 6.911], [6.518, 9.528, 10.438], [0.534, 10.145, 6.598], [2.902, 4.169, 5.742], [2.411, 9.718, 8.337], [6.481, 6.29, 9.61], [6.595, 4.036, 5.082], [4.604, 2.362, 11.962], [0.008, 2.388, 6.634], [6.242, 1.029, 14.152], [5.737, 7.22, 11.888], [4.175, 5.782, 10.544], [2.899, 8.022, 10.792], [0.559, 6.25, 8.449], [9.084, 4.483, 5.68], [5.948, 8.822, 11.814], [1.488, 8.949, 7.252], [4.597, 3.632, 9.555], [8.576, 0.774, 6.1], [6.12, 1.372, 5.419], [6.996, 5.216, 7.382], [7.029, 0.372, 6.355], [2.741, 6.426, 10.528], [2.605, 8.134, 6.366], [6.599, 0.377, 7.979], [6.583, 7.89, 5.909], [3.11, 4.499, 15.89], [-0.291, 0.297, 18.851], [5.55, 5.154, 23.551], [0.631, -0.094, 21.745], [5.096, 3.433, 18.176], [1.742, 8.653, 22.027], [7.045, 8.63, 19.847], [8.408, 3.404, 21.546], [5.144, 4.942, 16.553], [1.657, 3.521, 18.935], [3.93, 7.52, 17.56], [8.393, 3.514, 19.308], [3.108, 1.656, 23.515], [0.646, 9.178, 18.242], [9.656, -0.098, 23.132], [3.161, -0.094, 21.551], [8.356, 1.655, 23.506], [1.745, 1.656, 22.036], [6.992, 5.153, 22.023], [8.355, 5.158, 23.502], [5.551, 8.649, 23.551], [2.458, -0.071, 17.921], [0.299, 1.654, 23.559], [4.406, -0.1, 23.136], [3.158, 3.403, 21.552], [8.266, 7.239, 15.881], [4.556, 9.098, 19.465], [5.877, 3.401, 21.744], [3.159, 6.662, 19.402], [4.405, 6.901, 23.129], [0.212, 7.405, 16.966], [4.406, 3.402, 23.137], [6.994, 1.653, 22.029], [4.279, 5.007, 19.151], [7.28, 5.124, 19.978], [0.628, 3.404, 21.746], [1.736, 5.304, 19.92], [6.664, 7.001, 17.838], [8.406, 6.902, 21.54], [5.878, -0.098, 21.742], [7.045, 3.359, 17.869], [3.114, 3.012, 17.402], [2.893, 0.945, 16.205], [9.653, 3.404, 23.134], [3.762, 8.03, 15.562], [1.742, 5.155, 22.029], [0.298, 5.156, 23.553], [8.41, -0.093, 21.544], [4.813, 1.704, 19.178], [3.156, 6.901, 21.545], [5.551, 1.65, 23.555], [3.48, 0.379, 19.566], [7.691, 1.667, 19.883], [-0.218, 3.19, 18.699], [8.452, -0.163, 19.456], [4.957, 1.727, 16.287], [2.016, 1.741, 19.926], [2.73, 9.629, 15.425], [10.215, 5.393, 12.678], [9.653, 6.903, 23.126], [1.894, 8.401, 19.734], [0.625, 6.904, 21.734], [3.108, 8.651, 23.502], [6.992, 8.652, 22.021], [6.733, 0.716, 16.086], [1.614, 4.999, 17.377], [5.876, 6.903, 21.734], [0.3, 8.65, 23.551], [8.172, 6.866, 19.379], [8.357, 8.654, 23.497], [3.106, 5.156, 23.507], [2.636, 6.349, 15.322], [1.594, 6.07, 13.639], [4.447, 3.89, 14.394], [7.119, 9.042, 12.878], [7.152, -0.342, 17.852], [7.407, 5.181, 14.448], [8.221, 3.428, 12.488], [6.129, 4.397, 11.4], [-0.025, 5.63, 17.128], [8.098, 9.846, 15.082], [1.094, 1.922, 16.154], [4.726, 2.169, 13.834], [5.546, 7.199, 14.941], [-0.439, 2.657, 15.45], [8.376, 5.052, 12.985], [6.614, 6.08, 15.855], [8.487, 1.845, 15.979], [-0.018, 9.782, 16.356], [5.762, 8.694, 18.124], [9.244, 5.543, 18.379], [9.726, 8.369, 15.464], [9.499, 8.402, 19.197], [10.237, 2.275, 13.599], [5.291, 9.47, 16.421], [3.128, 1.416, 14.226], [2.933, 7.634, 13.437], [1.75, 4.311, 14.369]]}, "run_times": ["melt and quench of 2 cells with the learned potential PET-MAD, 64 runs (170 atoms): 2,696 to 5,265 s each on 4 vCPUs (AMD EPYC, Intel Xeon).", "r²SCAN relaxation, 128 runs (170 atoms): 122 to 1,030 s each on 16 vCPUs (AMD EPYC, Intel Xeon).", "HSE06 single point, 4 runs (170 atoms): 577 to 1,175 s each on 16 vCPUs (Intel Xeon)."]}